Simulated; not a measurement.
{"formula": "BaGd2ZnO5", "space_group": "Pnma", "property": "magnetic order and moments", "units": {"net spin moment": "μB per formula unit", "spin moment of Gd": "μB"}, "notes": ["An atom's calculated moment is the spin within a sphere whose radius is about 0.4 of its shortest bond. That isn't what is measured: in an ionic crystal it leaves out part of the ion's spin, a tenth in one test. So no difference from a measured moment is worked out.", "The measured volume is a single paper's, mostly at room temperature, and other papers' can differ from it by 1 or 2%.", "A ground state's magnetic order is among collinear orders.", "A ground state's net spin moment is of the spins alone.", "A ground state's spin moment of Gd is of the spin within an atomic sphere.", "A hybrid's magnetic order is among a few collinear orders from r²SCAN's search.", "The starting structure is a measured one from the Crystallography Open Database, with 36 atoms in the primitive cell.", "Each ground state has the lowest of a few collinear magnetic orders, which needn't be the real crystal's.", "A method without structure_from relaxed the crystal itself. Its time sums all of its runs on this crystal, with any search of magnetic orders. A method with structure_from starts from that ground state, whose runs its time leaves out, and so does one with relaxed_again_from, which then relaxes the crystal by its own method. Runs on elements and free atoms, which many crystals share, are mostly left out too. Machines differ, so like runs' times can differ severalfold. K-points are counted before symmetry."], "calculated": {"the local density approximation": [{"method": "LDA", "program": "dft", "values": {"magnetic order": "ferrimagnetic", "net spin moment": 0.0, "spin moment of Gd": 6.76}, "volume_above_measured_percent": -5.8, "vCPU_hours": 3.9, "longest_run": "LDA single point (36 atoms, 80 k-points, spin-polarised): 2.1 min on 16 vCPUs (Intel Xeon)"}], "GGAs": [{"method": "BLYP", "program": "dft", "values": {"magnetic order": "ferrimagnetic", "net spin moment": 0.0, "spin moment of Gd": 6.81}, "volume_above_measured_percent": 5.8, "vCPU_hours": 4.0, "longest_run": "BLYP single point with band energies (36 atoms, 105 k-points, bands at 58 k-points, spin-polarised): 70 s on 16 vCPUs (AMD EPYC)"}, {"method": "PBE", "program": "dft", "values": {"magnetic order": "ferrimagnetic", "net spin moment": 0.0, "spin moment of Gd": 6.8}, "volume_above_measured_percent": 1.8, "vCPU_hours": 4.0, "longest_run": "PBE single point with band energies (36 atoms, 105 k-points, bands at 12 k-points, spin-polarised): 75 s on 16 vCPUs (Intel Xeon)"}, {"method": "PBEsol", "program": "dft", "values": {"magnetic order": "ferrimagnetic", "net spin moment": 0.0, "spin moment of Gd": 6.78}, "volume_above_measured_percent": -2.7, "vCPU_hours": 4.1, "longest_run": "PBEsol single point (36 atoms, 80 k-points, spin-polarised): 1.8 min on 16 vCPUs (Intel Xeon)"}, {"method": "revPBE", "program": "dft", "values": {"magnetic order": "ferrimagnetic", "net spin moment": 0.0, "spin moment of Gd": 6.81}, "volume_above_measured_percent": 4.2, "vCPU_hours": 3.6, "longest_run": "revPBE single point with band energies (36 atoms, 105 k-points, bands at 6 k-points, spin-polarised): 86 s on 16 vCPUs (Intel Xeon)"}, {"method": "RPBE", "program": "dft", "values": {"magnetic order": "ferrimagnetic", "net spin moment": 0.0, "spin moment of Gd": 6.82}, "volume_above_measured_percent": 5.1, "vCPU_hours": 4.5, "longest_run": "RPBE single point with band energies (36 atoms, 105 k-points, bands at 58 k-points, spin-polarised): 2.5 min on 16 vCPUs (Intel Xeon)"}], "GGAs with dispersion forces": [{"method": "PBE+D3", "program": "dft", "values": {"magnetic order": "ferrimagnetic", "net spin moment": 0.0, "spin moment of Gd": 6.79}, "volume_above_measured_percent": -0.7, "vCPU_hours": 4.1, "longest_run": "PBE+D3 relaxation (36 atoms, 16 k-points, spin-polarised, 5 steps): 84 s on 16 vCPUs (Intel Xeon)"}, {"method": "revPBE+D3", "program": "dft", "values": {"magnetic order": "ferrimagnetic", "net spin moment": 0.0, "spin moment of Gd": 6.8}, "volume_above_measured_percent": -0.6, "vCPU_hours": 3.6, "longest_run": "revPBE+D3 single point with band energies (36 atoms, 80 k-points, bands at 58 k-points, spin-polarised): 72 s on 16 vCPUs (AMD EPYC)"}], "meta-GGAs": [{"method": "r²SCAN", "program": "dft", "qualified_as": {"magnetic order": "undecided", "net spin moment": "in its own antiferromagnetic order"}, "values": {"magnetic order": "antiferromagnetic", "net spin moment": 0.0, "spin moment of Gd": 6.87}, "volume_above_measured_percent": -0.5, "vCPU_hours": 6.9, "longest_run": "r²SCAN single point with band energies (36 atoms, 80 k-points, bands at 58 k-points, spin-polarised): 3.2 min on 16 vCPUs (Intel Xeon)"}, {"method": "r²SCAN+D3", "program": "dft", "qualified_as": {"magnetic order": "undecided", "net spin moment": "in its own antiferromagnetic order"}, "values": {"magnetic order": "antiferromagnetic", "net spin moment": 0.0, "spin moment of Gd": 6.86}, "volume_above_measured_percent": -1.6, "vCPU_hours": 6.3, "longest_run": "r²SCAN+D3 single point with band energies (36 atoms, 80 k-points, bands at 58 k-points, spin-polarised): 2.0 min on 16 vCPUs (AMD EPYC)"}, {"method": "r²SCAN+D4", "program": "dft", "qualified_as": {"magnetic order": "undecided", "net spin moment": "in its own antiferromagnetic order"}, "values": {"magnetic order": "antiferromagnetic", "net spin moment": 0.0, "spin moment of Gd": 6.86}, "volume_above_measured_percent": -1.3, "vCPU_hours": 6.5, "longest_run": "r²SCAN+D4 single point with band energies (36 atoms, 80 k-points, bands at 15 k-points, spin-polarised): 2.3 min on 16 vCPUs (Intel Xeon)"}, {"method": "r²SCAN+rVV10", "program": "dft", "qualified_as": {"magnetic order": "undecided", "net spin moment": "in its own antiferromagnetic order"}, "values": {"magnetic order": "antiferromagnetic", "net spin moment": 0.0, "spin moment of Gd": 6.86}, "volume_above_measured_percent": -1.7, "vCPU_hours": 6.3, "longest_run": "r²SCAN+rVV10 single point with band energies (36 atoms, 80 k-points, bands at 58 k-points, spin-polarised): 2.0 min on 16 vCPUs (AMD EPYC)"}], "hybrid functionals": [{"method": "B3LYP", "program": "dft", "qualified_as": {"magnetic order": "undecided", "net spin moment": "in its own antiferromagnetic order"}, "values": {"magnetic order": "antiferromagnetic", "net spin moment": 0.0, "spin moment of Gd": 6.88}, "volume_above_measured_percent": 3.0, "vCPU_hours": 17, "longest_run": "B3LYP relaxation (36 atoms, 8 k-points, spin-polarised, 6 steps): 13 min on 16 vCPUs (Intel Xeon)"}, {"method": "HSE06", "program": "dft", "qualified_as": {"magnetic order": "undecided", "net spin moment": "in its own antiferromagnetic order"}, "values": {"magnetic order": "antiferromagnetic", "net spin moment": 0.0, "spin moment of Gd": 6.88}, "volume_above_measured_percent": -0.4, "vCPU_hours": 15, "longest_run": "HSE06 single point (36 atoms, 8 k-points, spin-polarised): 9.2 min on 16 vCPUs (AMD EPYC)"}, {"method": "HSE06+D3", "program": "dft", "qualified_as": {"magnetic order": "undecided", "net spin moment": "in its own antiferromagnetic order"}, "values": {"magnetic order": "antiferromagnetic", "net spin moment": 0.0, "spin moment of Gd": 6.87}, "volume_above_measured_percent": -3.6, "vCPU_hours": 19, "longest_run": "HSE06+D3 single point (36 atoms, 8 k-points, spin-polarised): 25 min on 16 vCPUs (Intel Xeon)"}, {"method": "HSEsol", "program": "dft", "qualified_as": {"magnetic order": "undecided", "net spin moment": "in its own antiferromagnetic order"}, "values": {"magnetic order": "antiferromagnetic", "net spin moment": 0.0, "spin moment of Gd": 6.87}, "volume_above_measured_percent": -3.3, "vCPU_hours": 34, "longest_run": "HSEsol relaxation (36 atoms, 8 k-points, spin-polarised, 7 steps): 27 min on 16 vCPUs (AMD EPYC)"}, {"method": "PBE0", "program": "dft", "qualified_as": {"magnetic order": "undecided", "net spin moment": "in its own antiferromagnetic order"}, "values": {"magnetic order": "antiferromagnetic", "net spin moment": 0.0, "spin moment of Gd": 6.88}, "volume_above_measured_percent": -0.3, "vCPU_hours": 14, "longest_run": "PBE0 single point (36 atoms, 8 k-points, spin-polarised): 4.6 min on 16 vCPUs (AMD EPYC)"}, {"method": "r²SCAN0", "program": "dft", "qualified_as": {"magnetic order": "undecided", "net spin moment": "in its own antiferromagnetic order"}, "values": {"magnetic order": "antiferromagnetic", "net spin moment": 0.0, "spin moment of Gd": 6.91}, "volume_above_measured_percent": -1.4, "vCPU_hours": 14, "longest_run": "r²SCAN0 single point (36 atoms, 8 k-points, spin-polarised): 7.8 min on 16 vCPUs (AMD EPYC)"}, {"method": "r²SCANh", "program": "dft", "qualified_as": {"magnetic order": "undecided", "net spin moment": "in its own antiferromagnetic order"}, "values": {"magnetic order": "antiferromagnetic", "net spin moment": 0.0, "spin moment of Gd": 6.89}, "volume_above_measured_percent": -0.8, "vCPU_hours": 13, "longest_run": "r²SCANh single point (36 atoms, 8 k-points, spin-polarised): 4.5 min on 16 vCPUs (AMD EPYC)"}]}}